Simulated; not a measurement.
{"formula": "Ag2MgCoF6", "space_group": "P2_1/c", "property": "Bader charges", "method": {"name": "r²SCAN+U (U = 2.3 eV on Co), with Bader's analysis of the density", "program": "our DFT code", "known_error": "In our tests on over 100 crystals, our DFT code's and VASP's mean charges of an element differed by 0.01 e in the median, and by about 0.3 e at most, in perchlorates, where our DFT code's match a calculation with all the electrons."}, "notes": ["A Bader charge is not an oxidation state: in a salt it's usually smaller, and in an alloy it also counts how the atoms share the space.", "Our own script averages the atoms' charges, and gives any maximum of the density on a bond between two like atoms of a non-metal or metalloid to those atoms.", "The remaining notes are on the crystal's structure and ground state.", "In our tests on five chlorides and bromides, the gap in r²SCAN with a U was up to 1.5 eV too narrow. We have tested no fluoride, whose gap may be several eV too narrow.", "r²SCAN+U can choose the wrong magnetic order, or give one to a crystal that really has none."], "caution": "The crystal's structure or ground state is in some doubt; see the notes after the results.", "structure": {"cell": {"a": 5.594, "b": 5.583, "c": 9.615, "beta": 125.43}, "sites": [["Ag", "4e", 0.2439, 0.0238, 0.7504], ["Mg", "2a", 0, 0, 0], ["Co", "2d", 0.5, 0, 0.5], ["F", "4e", 0.1757, 0.2273, 0.4563], ["F", "4e", 0.2296, 0.7223, 0.4594], ["F", "4e", 0.3263, 0.0149, 0.246]], "relaxed_in": "r²SCAN+U (U = 2.3 eV on Co)", "starting_structure": "a calculated one from the Alexandria database"}, "values": {"mean_charges_e": {"Ag": 0.79, "Mg": 1.79, "Co": 1.55, "F": -0.82}, "mean_basin_volumes_Å3": {"Ag": 17.8, "Mg": 4.4, "Co": 8.8, "F": 12.3}}, "ground_state": {"method": "r²SCAN+U", "program": "our DFT code", "energy_above_hull_meV_per_atom": 2, "magnetic_order": "antiferromagnetic", "kind_of_order_is_decided_in_this_method": false}, "notes_on_the_results": {"notes": ["The remaining notes are on the crystal's structure and ground state.", "The magnetic order is undecided, since the lowest states are too close to rank with confidence.", "The gap depends on the order: in r²SCAN+U and on the same k-points, another state, with a net moment of 3.0 μB per formula unit, has a gap that is 0.07 eV narrower."]}, "run_times": {"this_property": ["Our DFT code, r²SCAN+U single point with Bader charges (20 atoms, 150 k-points, spin-polarised): 59 s on 16 vCPUs (AMD EPYC)."]}}